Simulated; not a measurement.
{"material": "amorphous SiO₂/largely crystalline HfO₂ with an oxide layer of 75% Nb and 25% Ta", "family": "dipole layers between amorphous silica and largely crystalline hafnia", "design": {"dopant": "Ta", "codopant": "Nb", "share": 75}, "added_cations_1e14_per_cm2": {"Nb": 5.44, "Ta": 1.81}, "method": "Learned potentials made this structure. NEP89 quenched the two films, and PET-MAD relaxed them, and then, with every mass set to 25 u, melted the middle of the stack at 5000 K, held it at 3200 K for 4.5 ps, cooled it to 1400 K in 9 ps and then to 100 K, and relaxed it. r²SCAN at 500 eV (PAW, Γ point, dipole correction) then relaxed it for up to 12 steps, towards 0.12 eV/Å. Atoms tagged 0 stayed where the potentials put them, and those tagged 2 moved as one body. The undoped stacks' and crystalline oxides' values were calculated beforehand in the DFT code, with the same PAW files. A threshold shift is the vacuum step of a blank, which is the same stack with a layer of HfO₂, less this stack's.", "check_against_measurements": "This method missed its check: for six elements, differences between mean shifts were 0.32 V off, where 0.25 was allowed and predicting no change gives 0.44. That supports a large change's direction, and not its size. The other quantities are unchecked. No measured shift was compared for Nb.", "limits": "There is no silicon channel, gate metal or fixed charge, and the layer was put at the interface by hand. The potentials have no explicit long-range electrostatics. PET-MAD's energies favour large dipoles more than r²SCAN's do, so it probably exaggerates differences between layers. The slab's free faces can set its gap. The melt's height is fixed by an assumed volume for each oxide, which the added thickness mostly repeats.", "note": "This is one small glass. Its step scatters from glass to glass by 0.6 to 1.2 V, depending on the layer, so only the mean of many is a prediction. A state's shares are as the DFT code divides it among the atoms, and another division would give other shares.", "zero_of_the_shifts": "The blank only adds HfO₂ to HfO₂, which should shift nothing, yet its vacuum step lies 0.26 ± 0.05 V from that of the stack with no layer, for an unknown cause. So the zero of these shifts is unsure by about that much, and those from the blank were mostly more negative than the measured ones.", "threshold_shift_of_all_cells_V": {"mean": -0.292, "standard_error": 0.065, "cells": 128, "mean_from_the_stack_with_no_layer": -0.027}, "r2SCAN": {"vacuum_step_hafnia_less_silica_eV": -0.191, "slab_gap_eV": 2.976, "highest_filled_state_shares": {"Si": 0.0, "O": 0.95, "Hf": 0.05, "Nb": 0.0, "Ta": 0.0}, "lowest_empty_state_shares": {"Si": 0.0, "O": 0.31, "Hf": 0.06, "Nb": 0.62, "Ta": 0.01}, "threshold_shift_V": -1.205, "largest_force_left_eV_per_angstrom": 0.106, "dopants": {"Nb": {"effective_coordination_number": 5.11, "oxygen_bond_angstrom": 1.955, "share_of_its_oxygens_on_Si": 0.19, "share_of_its_oxygens_on_Hf": 0.7}, "Ta": {"effective_coordination_number": 4.57, "oxygen_bond_angstrom": 1.896, "share_of_its_oxygens_on_Si": 0.3, "share_of_its_oxygens_on_Hf": 0.5}}, "Si_O_Si_bridges": 44, "oxygens_on_one_Si": 8, "O_O_bonds": 0}, "structure_from_the_learned_potentials": {"cell_angstrom": [10.5, 10.5, 30.0], "elements": "Si O O Si O O O O O O O O O O Si O O O O Si O Si O Si O O O Si O O Si O Si Si O O O O O Si O O Si Si Si Si Si O O O O O O Si Si O O O Si Si Si Si O O O O O O Si Si O O O O Hf O O Hf Hf O O Hf O O O O O Hf Hf O O Hf Hf O O Hf O O O O O Hf O O O Hf Hf Hf O O Hf O O O Hf O O O O O O O O Hf O Hf Hf Hf Hf O O O O O O O O Hf Hf Hf Hf O O O Nb O O O O O O Nb Ta O O O Nb O O Nb O O Nb O O Nb O O O O O Ta", "tags": "1001111100110100100000001010110110011001000101000001100100111100111110012212212222211111122211212111212122211212122211221122112121112212122211111111111111111111111111111111", "positions_angstrom": [[5.915, 5.493, 10.08], [6.033, 1.217, 6.518], [3.886, 8.082, 8.834], [3.718, 4.914, 12.318], [0.505, 2.469, 11.346], [3.214, 6.469, 12.224], [9.082, 4.629, 12.256], [7.154, 4.5, 10.494], [4.447, 2.524, 8.244], [1.002, 2.716, 5.481], [2.58, 3.791, 12.031], [6.771, 3.463, 13.0], [8.086, 0.843, 8.204], [1.72, 7.672, 10.096], [3.244, 1.565, 8.774], [6.092, 9.52, 8.05], [4.745, 3.574, 17.292], [9.304, 9.105, 8.253], [6.905, 5.936, 6.246], [1.547, 9.244, 6.085], [5.449, 5.414, 8.497], [9.769, 4.477, 8.714], [0.288, 3.91, 7.613], [2.596, 6.413, 6.208], [6.212, 0.892, 13.557], [10.462, 9.365, 5.806], [8.353, 2.226, 11.496], [6.982, 0.121, 7.22], [0.653, 0.32, 16.74], [4.769, 4.915, 11.074], [2.14, 1.703, 6.096], [8.897, 7.172, 12.101], [6.611, 8.564, 10.953], [4.805, 9.402, 9.021], [7.857, 9.764, 6.152], [9.312, 3.078, 9.356], [2.007, 8.802, 12.397], [8.753, 5.523, 8.023], [1.642, 5.239, 5.61], [2.082, 2.314, 11.622], [5.622, 3.816, 6.345], [9.032, 7.354, 6.189], [8.516, 5.862, 6.459], [6.85, 2.296, 14.121], [4.952, 2.414, 6.694], [9.671, 2.074, 10.56], [9.152, 8.893, 6.617], [4.192, 6.049, 6.188], [2.104, 0.169, 5.544], [2.278, 7.878, 5.503], [9.487, 4.816, 5.598], [2.844, 1.899, 10.268], [0.738, 6.358, 12.169], [5.515, 5.344, 6.861], [2.284, 7.912, 8.585], [5.291, 9.426, 10.552], [2.138, 6.531, 7.763], [2.01, 1.713, 7.732], [8.741, 10.221, 9.251], [1.94, 7.338, 11.692], [9.82, 5.898, 11.548], [7.804, 3.738, 11.783], [3.814, 0.082, 8.612], [1.738, 9.137, 7.688], [10.154, 5.444, 10.014], [0.221, 0.814, 14.293], [6.392, 7.032, 10.445], [2.343, 1.116, 12.696], [6.545, 9.822, 13.804], [0.465, 4.179, 6.023], [3.65, 2.209, 5.746], [6.684, 8.728, 12.567], [7.22, 10.167, 24.453], [1.972, 3.156, 24.47], [8.665, 6.612, 17.311], [1.972, 10.161, 24.458], [4.415, 6.653, 24.519], [2.024, 8.432, 20.276], [5.844, 3.156, 22.978], [9.659, 3.16, 24.516], [7.219, 3.164, 24.446], [0.599, 10.162, 22.986], [9.661, 6.663, 24.51], [4.054, 8.035, 19.888], [10.171, 2.852, 16.921], [8.547, 10.363, 19.93], [3.141, 1.524, 18.638], [4.574, 3.145, 19.402], [7.347, 1.548, 20.322], [1.972, 6.663, 24.468], [4.415, 3.151, 24.514], [0.601, 3.162, 22.995], [2.016, 5.016, 20.319], [5.773, 1.411, 18.948], [9.984, 4.911, 22.701], [4.238, 8.276, 16.045], [2.008, 8.409, 22.506], [0.716, 10.042, 20.844], [6.204, 10.231, 20.896], [8.558, 3.338, 20.502], [7.256, 8.41, 22.501], [2.571, 0.431, 17.041], [9.982, 8.412, 22.695], [3.062, 3.079, 20.645], [2.011, 4.914, 22.513], [8.514, 8.411, 24.083], [3.264, 1.404, 24.091], [7.714, 8.467, 20.199], [8.128, 9.802, 14.221], [7.258, 4.919, 22.497], [1.908, 1.327, 20.393], [4.415, 10.154, 24.517], [1.043, 6.694, 20.963], [9.661, 10.161, 24.509], [8.511, 1.411, 24.08], [7.255, 1.412, 22.495], [7.244, 6.622, 18.877], [9.12, 5.064, 18.804], [9.983, 1.414, 22.696], [4.728, 1.404, 22.695], [6.105, 6.473, 20.884], [2.54, 4.474, 16.068], [4.733, 4.907, 22.704], [3.264, 8.403, 24.092], [3.255, 10.288, 20.616], [4.824, 10.113, 19.393], [8.511, 4.911, 24.083], [1.749, 6.011, 17.101], [5.845, 10.157, 22.984], [0.63, 3.376, 20.755], [4.996, 6.833, 17.229], [9.846, 0.539, 10.084], [2.008, 1.416, 22.507], [4.731, 8.405, 22.701], [5.925, 3.004, 20.91], [7.221, 6.662, 24.462], [2.113, 6.782, 18.856], [0.602, 6.662, 22.992], [5.85, 6.657, 22.989], [3.267, 4.904, 24.097], [10.101, 10.083, 18.502], [6.342, 4.417, 18.894], [0.194, 1.487, 19.153], [8.762, 0.226, 17.011], [7.769, 5.238, 20.405], [8.054, 2.488, 18.269], [1.602, 9.497, 18.53], [6.193, 8.686, 18.907], [7.849, 9.392, 10.319], [5.544, 9.088, 14.799], [8.327, 7.265, 15.327], [8.934, 8.116, 13.835], [3.942, 3.483, 15.509], [2.733, 9.824, 15.121], [4.228, 4.452, 13.812], [4.138, 9.698, 17.424], [6.826, 3.506, 17.275], [3.152, 1.842, 15.637], [1.184, 4.344, 18.545], [1.588, 10.148, 13.716], [7.63, 4.914, 16.536], [8.711, 6.691, 20.913], [10.06, 3.35, 18.975], [8.302, 2.133, 14.783], [5.973, 2.816, 15.408], [5.183, 6.718, 19.11], [0.114, 8.679, 14.114], [9.19, 8.243, 18.557], [10.424, 6.276, 16.651], [2.629, 7.254, 15.843], [3.988, 5.201, 19.588], [9.688, 1.373, 15.899]]}, "structure_after_r2SCAN": {"cell_angstrom": [10.5, 10.5, 30.0], "elements": "Si O O Si O O O O O O O O O O Si O O O O Si O Si O Si O O O Si O O Si O Si Si O O O O O Si O O Si Si Si Si Si O O O O O O Si Si O O O Si Si Si Si O O O O O O Si Si O O O O Hf O O Hf Hf O O Hf O O O O O Hf Hf O O Hf Hf O O Hf O O O O O Hf O O O Hf Hf Hf O O Hf O O O Hf O O O O O O O O Hf O Hf Hf Hf Hf O O O O O O O O Hf Hf Hf Hf O O O Nb O O O O O O Nb Ta O O O Nb O O Nb O O Nb O O Nb O O O O O Ta", "tags": "1001111100110100100000001010110110011001000101000001100100111100111110012212212222211111122211212111212122211212122211221122112121112212122211111111111111111111111111111111", "positions_angstrom": [[5.926, 5.537, 10.051], [6.033, 1.217, 6.518], [3.886, 8.082, 8.834], [3.679, 5.043, 12.224], [0.483, 2.593, 11.259], [3.168, 6.584, 12.094], [9.039, 4.709, 12.25], [7.18, 4.564, 10.419], [4.447, 2.524, 8.244], [1.002, 2.716, 5.481], [2.562, 3.894, 11.955], [6.63, 3.598, 12.844], [8.086, 0.843, 8.204], [1.639, 7.72, 10.051], [3.244, 1.565, 8.774], [6.092, 9.52, 8.05], [4.58, 3.91, 17.064], [9.304, 9.105, 8.253], [6.905, 5.936, 6.246], [1.547, 9.244, 6.085], [5.449, 5.414, 8.497], [9.769, 4.477, 8.714], [0.288, 3.91, 7.613], [2.596, 6.413, 6.208], [6.093, 1.035, 13.341], [10.462, 9.365, 5.806], [8.337, 2.302, 11.482], [6.982, 0.121, 7.22], [0.481, 0.504, 16.481], [4.763, 4.998, 11.022], [2.14, 1.703, 6.096], [8.818, 7.247, 11.899], [6.641, 8.586, 10.904], [4.805, 9.402, 9.021], [7.857, 9.764, 6.152], [9.257, 3.077, 9.3], [1.932, 8.914, 12.305], [8.753, 5.523, 8.023], [1.642, 5.239, 5.61], [2.052, 2.42, 11.564], [5.622, 3.816, 6.345], [9.032, 7.354, 6.189], [8.516, 5.862, 6.459], [6.672, 2.437, 13.97], [4.952, 2.414, 6.694], [9.642, 2.126, 10.538], [9.152, 8.893, 6.617], [4.192, 6.049, 6.188], [2.104, 0.169, 5.544], [2.278, 7.878, 5.503], [9.487, 4.816, 5.598], [2.835, 1.951, 10.242], [0.674, 6.451, 12.158], [5.515, 5.344, 6.861], [2.284, 7.912, 8.585], [5.306, 9.445, 10.546], [2.138, 6.531, 7.763], [2.01, 1.713, 7.732], [8.766, 10.245, 9.239], [1.86, 7.435, 11.653], [9.78, 5.96, 11.507], [7.78, 3.819, 11.737], [3.814, 0.082, 8.612], [1.738, 9.137, 7.688], [10.177, 5.422, 10.008], [0.029, 0.983, 14.028], [6.394, 7.078, 10.38], [2.281, 1.228, 12.631], [6.453, 9.993, 13.684], [0.465, 4.179, 6.023], [3.65, 2.209, 5.746], [6.767, 8.8, 12.518], [7.067, 10.466, 24.169], [1.819, 3.455, 24.186], [8.522, 6.849, 17.089], [1.819, 10.459, 24.174], [4.263, 6.952, 24.235], [1.905, 8.704, 20.008], [5.692, 3.455, 22.695], [9.507, 3.458, 24.232], [7.067, 3.462, 24.162], [0.446, 10.46, 22.703], [9.508, 6.962, 24.226], [3.916, 8.334, 19.628], [10.047, 3.094, 16.651], [8.41, 10.65, 19.699], [3.032, 1.773, 18.394], [4.434, 3.43, 19.152], [7.216, 1.843, 20.048], [1.819, 6.962, 24.185], [4.263, 3.45, 24.23], [0.449, 3.461, 22.712], [1.875, 5.301, 20.036], [5.66, 1.717, 18.644], [9.832, 5.209, 22.417], [4.051, 8.483, 15.8], [1.855, 8.707, 22.223], [0.572, 10.326, 20.551], [6.057, 10.537, 20.612], [8.435, 3.625, 20.257], [7.104, 8.709, 22.218], [2.404, 0.635, 16.843], [9.83, 8.711, 22.411], [2.916, 3.375, 20.378], [1.858, 5.212, 22.23], [8.362, 8.71, 23.8], [3.111, 1.702, 23.808], [7.55, 8.761, 19.942], [7.994, 9.986, 14.188], [7.105, 5.217, 22.214], [1.777, 1.61, 20.126], [4.262, 10.452, 24.233], [0.905, 6.981, 20.668], [9.508, 10.46, 24.226], [8.358, 1.71, 23.797], [7.102, 1.71, 22.211], [7.075, 6.889, 18.603], [8.981, 5.348, 18.535], [9.831, 1.713, 22.413], [4.575, 1.703, 22.411], [5.955, 6.769, 20.609], [2.264, 4.602, 15.796], [4.581, 5.206, 22.42], [3.111, 8.702, 23.808], [3.122, 10.573, 20.358], [4.684, 10.416, 19.12], [8.359, 5.209, 23.8], [1.594, 6.231, 16.814], [5.693, 10.456, 22.7], [0.483, 3.657, 20.472], [4.884, 7.084, 16.971], [9.846, 0.58, 10.091], [1.855, 1.714, 22.223], [4.579, 8.703, 22.417], [5.791, 3.292, 20.636], [7.068, 6.961, 24.179], [2.008, 7.058, 18.54], [0.449, 6.96, 22.708], [5.698, 6.956, 22.705], [3.114, 5.203, 23.813], [9.944, 10.336, 18.282], [6.22, 4.668, 18.64], [0.091, 1.763, 18.87], [8.596, 0.516, 16.837], [7.621, 5.516, 20.143], [7.962, 2.762, 18.05], [1.464, 9.758, 18.277], [6.046, 8.97, 18.647], [7.863, 9.439, 10.297], [5.347, 9.264, 14.543], [8.14, 7.391, 15.066], [8.739, 8.277, 13.621], [3.749, 3.682, 15.351], [2.523, 9.96, 14.998], [4.198, 4.67, 13.716], [3.98, 9.916, 17.188], [6.688, 3.72, 17.036], [3.024, 2.007, 15.434], [1.022, 4.632, 18.27], [1.406, 10.282, 13.58], [7.5, 5.104, 16.288], [8.56, 6.973, 20.632], [9.917, 3.607, 18.71], [8.135, 2.335, 14.597], [5.784, 2.903, 15.254], [5.035, 7.008, 18.845], [-0.076, 8.855, 13.888], [9.015, 8.513, 18.306], [10.296, 6.665, 16.411], [2.542, 7.353, 15.492], [3.849, 5.479, 19.333], [9.551, 1.59, 15.678]]}, "run_times": ["melt and quench of 2 cells with the learned potential PET-MAD, 64 runs (172 atoms): 2,526 to 6,703 s each on 4 vCPUs (AMD EPYC, Intel Xeon).", "r²SCAN relaxation, 128 runs (172 atoms): 105 to 1,336 s each on 16 vCPUs (AMD EPYC, Intel Xeon).", "HSE06 single point, 4 runs (172 atoms): 536 to 884 s each on 16 vCPUs (AMD EPYC)."]}